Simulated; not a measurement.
{"formula": "Mg6Sn2Si", "space_group": "Immm", "property": "Bader charges", "method": {"name": "r²SCAN, with Bader's analysis of the density", "program": "our DFT code", "known_error": "In our tests on over 100 crystals, our DFT code's and VASP's mean charges of an element differed by 0.01 e in the median, and by about 0.3 e at most, in perchlorates, where our DFT code's match a calculation with all the electrons."}, "notes": ["A Bader charge is not an oxidation state: in a salt it's usually smaller, and in an alloy it also counts how the atoms share the space.", "Our own script averages the atoms' charges, and gives any maximum of the density on a bond between two like atoms of a non-metal or metalloid to those atoms.", "The values leave out spin–orbit coupling."], "caution": "The crystal's structure or ground state is in some doubt; see the notes after the results.", "structure": {"cell": {"a": 4.684, "b": 6.629, "c": 14.027}, "sites": [["Mg", "4g", 0, 0.2629, 0], ["Mg", "8l", 0, 0.2428, 0.3399], ["Sn", "4i", 0, 0, 0.1662], ["Si", "2c", 0.5, 0.5, 0]], "relaxed_in": "r²SCAN", "starting_structure": "a calculated one from the Materials Project"}, "values": {"mean_charges_e": {"Mg": 1.53, "Sn": -3.02, "Si": -3.14}, "mean_basin_volumes_Å3": {"Mg": 7.8, "Sn": 59.2, "Si": 52.5}}, "ground_state": {"method": "r²SCAN", "program": "our DFT code", "energy_above_hull_meV_per_atom": 11, "magnetic_order": "none"}, "notes_on_the_results": {"notes": ["The remaining notes are on the crystal's structure and ground state.", "In r²SCAN, a gap as narrow as this crystal's is often half the real one, or less."]}, "run_times": {"this_property": ["Our DFT code, r²SCAN single point with Bader charges (9 atoms, 200 k-points): 17 s on 4 vCPUs (AMD EPYC)."]}}